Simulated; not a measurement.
{"formula": "Ba2ErCu3O7", "space_group": "Pmmm", "property": "electric field gradients and quadrupole couplings", "method": {"name": "r²SCAN", "program": "our DFT code", "known_error": "In our tests on 74 crystals, none a known magnet or with a U, 83 quadrupole couplings lay typically 10% from the measured ones, but small ones can be far off, and in four salts with nearly degenerate d orbitals Fe's Mössbauer splittings were mostly 1.6 to 3 times too large."}, "notes": ["The gradients are for atoms at rest. Vzz is the tensor's principal value of largest size. A coupling is the size of eQVzz/h, for the isotope's tabulated quadrupole moment Q (Stone, IAEA, INDC(NDS)-0833, 2021). A site's number counts its element's sites in the structure's order.", "The gradients are those of the magnetic state, whose order, uneven filling of the orbitals or slight distortion can give a site a gradient or an asymmetry that the structure's symmetry forbids. Where it makes a site's atoms differ, the largest is given. An NQR line leaves out the hyperfine field of that order, which would split it.", "In our tests on five metals of lanthanides with 4f in the core, each relaxed in both codes, our DFT code's and VASP's gradients at atoms other than the lanthanide and Pt differed by up to a quarter, and small ones and their asymmetries by more.", "Any hyperfine field from the 4f moments of Er is left out.", "The remaining notes are on the crystal's structure and ground state.", "Er is calculated as trivalent, with its 4f electrons held in the core, so their moment and levels are left out. Its PAW file is pslibrary's, regenerated with an added f projector that was set by agreement with VASP.", "Without a U, r²SCAN can turn an insulating oxide or halide with moments into a metal.", "r²SCAN can give a metal moments that are too large, or that the real one lacks, and can choose the wrong order."], "caution": "Some of these results are doubtful; see the notes after them.", "values": {"sites": {"Ba": {"Vzz_1e21_V_per_m2": 10.9, "asymmetry": 0.91, "isotope": "137Ba", "quadrupole_coupling_size_MHz": 61.9, "highest_NQR_line_MHz": 35.0}, "Er": {"Vzz_1e21_V_per_m2": null}, "Cu1": {"Vzz_1e21_V_per_m2": 6.68, "asymmetry": 0.67, "Vzz_axis": "along b (towards a neighbouring O)", "isotope": "63Cu", "quadrupole_coupling_size_MHz": 35.5, "highest_NQR_line_MHz": 19.1}, "Cu2": {"Vzz_1e21_V_per_m2": -7.84, "asymmetry": 0.01, "Vzz_axis": "along c", "isotope": "63Cu", "quadrupole_coupling_size_MHz": 41.7, "highest_NQR_line_MHz": 20.8}, "O1": {"Vzz_1e21_V_per_m2": 18.7, "asymmetry": 0.42, "isotope": "17O", "quadrupole_coupling_size_MHz": 11.6, "highest_NQR_line_MHz": 3.36}, "O2": {"Vzz_1e21_V_per_m2": 11.6, "asymmetry": 0.21, "isotope": "17O", "quadrupole_coupling_size_MHz": 7.2, "highest_NQR_line_MHz": 2.14}, "O3": {"Vzz_1e21_V_per_m2": 11.8, "asymmetry": 0.19, "isotope": "17O", "quadrupole_coupling_size_MHz": 7.29, "highest_NQR_line_MHz": 2.17}, "O4": {"Vzz_1e21_V_per_m2": 12.9, "asymmetry": 0.29, "isotope": "17O", "quadrupole_coupling_size_MHz": 7.99, "highest_NQR_line_MHz": 2.36}}}, "structure": {"cell": {"a": 3.806, "b": 3.858, "c": 11.615}, "sites": [["Ba", "2q", 0, 0, 0.3172], ["Er", "1a", 0, 0, 0], ["Cu", "1h", 0.5, 0.5, 0.5], ["Cu", "2t", 0.5, 0.5, 0.1434], ["O", "1d", 0.5, 0, 0.5], ["O", "2r", 0, 0.5, 0.1199], ["O", "2s", 0.5, 0, 0.1202], ["O", "2t", 0.5, 0.5, 0.3407]], "relaxed_in": "r²SCAN", "starting_structure": "a calculated one from the Materials Project"}, "ground_state": {"method": "r²SCAN", "program": "our DFT code", "energy_above_hull_meV_per_atom": 12, "magnetic_order_without_4f_moments": "antiferromagnetic"}, "notes_on_the_results": {"notes": ["In 10²¹ V/m², Vzz comes out as +3.5 (asymmetry 0.73) at Er. That isn't given as a value, since the 4f electrons are frozen as a round shell, which leaves out their own gradient.", "By Löwdin's projections, Cu1's d orbitals hold 9.26 electrons, and dxy + dx²−y² − (dxz + dyz)/2 − dz² is +0.23, with z along the axis of Vzz; Cu2's d orbitals hold 9.30 electrons, and dxy + dx²−y² − (dxz + dyz)/2 − dz² is −0.47, with z along the axis of Vzz. These counts move charge from anions to cations, so they compare only between sites with like neighbours, and to about 0.03 electron. A positive imbalance makes Vzz more positive, but uneven p orbitals, which aren't counted, often outweigh it.", "At Ba, O1, O2, O3 and O4, a coarser mesh of k-points may change the gradient by up to a quarter, or by 0.04 × 10²¹ V/m² where it is small.", "Where the asymmetry is near 1, Vzz's sign and axis say little."]}, "run_times": {"this_property": ["Our DFT code, r²SCAN single point with electric field gradients, 2 runs (26 atoms, spin-polarised): 55 s (189 k-points) and 88 s (384 k-points) on 16 vCPUs (AMD EPYC).", "Our DFT code, r²SCAN single point (26 atoms, 243 k-points, spin-polarised): 64 s on 16 vCPUs (AMD EPYC).", "Together these used 55 vCPU-minutes."]}}